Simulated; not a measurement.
{"formula": "Fe5Rh2Pt", "space_group": "I4/mmm", "property": "optical response and colour of a metal", "method": {"name": "r²SCAN", "program": "dft", "known_error": "In our tests on 21 metals, its reflectance near 633 nm missed the measured one by 4 percentage points in the median, but by 19 to 28 in copper, TiN and AuAl₂, and in an earlier test by 38 in VN."}, "notes": ["The spectrum is that of independent particles, without local fields or spin–orbit coupling. The free electrons' damping isn't calculated, but taken as 0.1 eV. The transitions between bands are smeared by 0.1 eV, and their lifetimes, which would smooth peaks and dips, are left out.", "A reflectance is a flat surface's at normal incidence, and the colour is that of its mirror reflection in daylight. They and ε are means over polarisations. The film is free-standing and has that mean ε, and the sunlight is AM1.5G. The sphere is far smaller than the wavelength, and a value for a range is a mean over photon energy. The dip is the lowest clear local minimum from 390 to 750 nm, and its place is only rough.", "These are the figures of the magnetic order that is given, and can change much with that order. The plasma energy and colour can be far off if the moments are false.", "The lowest plasmon is taken as the first energy at which ε₁ rises through zero with an ε₂ under 2, or under 5 if that zero is sharp.", "The remaining notes are on the crystal's structure and ground state.", "r²SCAN puts the magnetic metals Cr, Fe and Co too low in energy beside many of their compounds, so one that has been made can seem unstable, most of all where that element is among its competing phases.", "The magnetic orders were compared without spin–orbit coupling, which is strong on Rh, and can change which is lowest.", "r²SCAN can give a metal moments that are too large, or that the real one lacks, and can choose the wrong order."], "caution": "The crystal's structure or ground state is in some doubt; see the notes after the results.", "values": {"unscreened_plasma_energy_of_free_electrons_eV": 5.25, "polarisation_of_plasmon_and_onset": "none, as they are those of the mean ε", "lowest_plasmon_eV": null, "interband_onset_eV": null, "reflectance_percent": {"450 nm": 57, "550 nm": 54, "633 nm": 55, "650 nm": 56}, "permittivity_at_633_nm": {"ε1": -0.98, "ε2": 21}, "dip_in_reflectance": {"wavelength_nm": 570, "reflectance_percent": 54}, "interband_ε2": {"0.5 eV": 57, "0.75 eV": 56, "1 eV": 39, "1.25 eV": 28, "1.5 eV": 23, "2 eV": 20, "3 eV": 17, "5 eV": 6.6}, "plasmonic_quality_−ε1/ε2_at_633_nm": 0.05, "colour_CIELAB": {"L*": 79, "a*": 0, "b*": -2, "C*": 2}, "sunlight_absorbed_by_an_opaque_piece_percent": 37, "daylight_through_a_10_nm_film_percent": 21, "width_of_hyperbolic_range_eV": 0.0, "absorption_of_a_small_sphere_in_water_um2_per_um3": {"400 to 700 nm": 13, "700 to 1350 nm": 5.1}, "mean_interband_ε2_from_800_to_2500_nm": 40}, "structure": {"cell": {"a": 4.215, "c": 11.907}, "sites": [["Fe", "2a", 0, 0, 0], ["Fe", "8g", 0, 0.5, 0.1243], ["Rh", "4e", 0, 0, 0.2501], ["Pt", "2b", 0, 0, 0.5]], "relaxed_in": "r²SCAN", "starting_structure": "a calculated one from the Alexandria database"}, "ground_state": {"method": "r²SCAN", "program": "dft", "energy_above_hull_meV_per_atom": 32, "magnetic_order": "ferromagnetic"}, "notes_on_the_results": {"notes": ["The free electrons' plasma energy is 5.25 eV (5.3 across c and 5.2 along c). The mean ε₁ first rises through zero at 2.09 eV, but with an ε₂ of 20 that is too damped to count as a plasmon. The mean ε has no plasmon up to 24 eV.", "The mean ε₂ of the transitions between bands is already over 1 at 0.3 eV, the lowest energy that is looked at, so no onset is given.", "The absorption of a small sphere of it in water has no strong, clear peak between 0.5 and 5 eV, but rises to 80 μm² per μm³ by 5 eV. The sphere's plasmon needs ε₁ near −3.5 and a small ε₂.", "From 2.03 eV to 2.18 eV, ε₁ is negative for one polarisation and positive for another, and that is the widest of several such stretches. But to count as hyperbolic it has to be larger in size than ε₂ in both, and no such range is 0.05 eV wide. Within that stretch it comes nearest at 2.06 eV, where ε is −0.82 + 21i across c and 0.79 + 20i along c.", "The remaining notes are on the crystal's structure and ground state.", "The crystal's relaxation moved far from the starting structure."]}, "run_times": {"this_property": ["r²SCAN single point with independent-particle optics (8 atoms, 864 k-points, 152 bands, k·p interpolation between the k-points, spin-polarised): 6.9 min on 4 vCPUs (Intel Xeon)."]}}